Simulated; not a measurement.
{"formula": "Hg2(H4TeO6)(H6TeO6)·2H2O", "space_group": "P-1", "property": "surface energy and band edges", "of": {"face": "(1 0 -1)", "terminations": ["half a plane of H, with H at 0.12 Å, HO at 0.54 Å, O at 0.78 Å, HO2 (out of HO3) at 0.95 Å, Hg at 1.47 Å and Te at 1.92 Å beneath it as cut", "H, with O (out of HO3) at 0.65 Å, half a plane of H at 1.70 Å and H at 1.83 Å beneath it as cut"]}, "method": {"name": "r²SCAN+rVV10 on a slab, with HSE06 for the band edges that are marked so", "program": "dft", "known_error": "In our tests on ten faces, ionisation energies were on average 0.4 eV off in HSE06 and 0.8 in r²SCAN, and up to 1.1 and 1.7 too low (MgO), and seven faces' affinities 0.3 and 0.4 eV off on average, and up to 0.9 and 1.2; the surface energy is untested."}, "notes": ["Layers, chains or molecules can stay where the learned potential left them, with forces under the limit, so the outer atoms' moves are unsure.", "The cut isn't flat, but goes round some atoms.", "The slab's two sides differ, so its energy and stress are their means, and any pair of numbers is in the order of the terminations.", "The slab is bare and stoichiometric. A learned potential (PET-OMat) chose its cut and starting positions, from which r²SCAN+rVV10 relaxed it, with its middle held. A reconstruction may have been missed.", "The values leave out spin–orbit coupling.", "The remaining notes are on the crystal's structure and ground state.", "The gap in r²SCAN+rVV10 is typically 20 to 30% too narrow, by our tests."], "caution": "Some of these results are doubtful; see the notes after them.", "structure": {"cell": {"a": 6.001, "b": 6.562, "c": 8.736, "alpha": 91.34, "beta": 106.55, "gamma": 95.31}, "sites": [["Hg", "2i", 0.321, 0.0544, 0.4014], ["H", "2i", 0.0783, 0.2606, 0.718], ["H", "2i", 0.1271, 0.7266, 0.7438], ["H", "2i", 0.1916, 0.3565, 1.014], ["H", "2i", 0.283, 0.4984, 0.3356], ["H", "2i", 0.3809, 0.6656, 0.1348], ["H", "2i", 0.4356, 1.0357, 0.0885], ["H", "2i", 0.4683, 0.5151, 0.7938], ["Te", "1a", 0, 0, 0], ["Te", "1g", 0, 0.5, 0.5], ["O", "2i", 0.026, 0.24, 0.6004], ["O", "2i", 0.038, 0.1241, 0.2017], ["O", "2i", 0.1103, 0.2556, 0.9248], ["O", "2i", 0.2133, 0.6352, 0.6926], ["O", "2i", 0.2672, 0.442, 0.4368], ["O", "2i", 0.3217, 0.9162, 0.0695], ["O", "2i", 0.3721, 0.5237, 0.1662]], "relaxed_in": "r²SCAN+rVV10", "starting_structure": "a calculated one from the Materials Project", "slab": {"atoms": 96, "thickness_A": 16.6, "surface_cell": {"a": 6.56, "b": 9.08, "gamma": 94.8}}}, "values": {"mean_surface_energy_J_per_m2": null, "ionisation_energy_eV": [6.67, 6.39], "electron_affinity_eV": [3.2, 2.92], "ionisation_energy_hse06_eV": [7.06, 6.8], "electron_affinity_hse06_eV": [2.78, 2.53], "mean_tensile_surface_stress_averaged_over_directions_N_per_m": -0.1, "outer_atoms_move_out_from_slab_middle_A": [{"H": 0.28}, {"H": -0.04}]}, "ground_state": {"method": "r²SCAN+rVV10", "program": "dft", "energy_above_hull_meV_per_atom": 19, "magnetic_order": "none"}, "notes_on_the_results": {"notes": ["Relaxed in a learned potential, the crystal would itself distort in this face's cell. That may have lowered the surface energy by up to 0.08 J/m², so it isn't given as a value. The slab's free planes may have distorted too, so its other values are less sure.", "Relaxing moves H atoms by up to 1.7 Å, so the values are of a face that has rearranged, and may no longer end as it was cut.", "The cut breaks only long contacts and hydrogen bonds, 3.4 Hg–O (2.62 to 2.70 Å), 1.7 H–O (1.61 Å) and 8.4 H···O (1.72 to 2.28 Å) per nm², for the two new faces together."]}, "run_times": {"this_property": ["The learned potential PET-OMat, first guess at the structure, which DFT may not use (32 atoms): 17 s on 4 vCPUs (AMD EPYC).", "The learned potential PET-OMat, screening and relaxations of candidate slabs, 3 runs (at most 128 atoms): from 11 min (1 face) to 24 min (13 faces) on 16 vCPUs, summing to 45 min.", "r²SCAN+rVV10 relaxation in a fixed cell, 8 runs (cell with vacuum): from 39 s (96 atoms, 6 k-points, 6 steps) to 80 s (160 atoms, 4 k-points, 11 steps) on 16 vCPUs (AMD EPYC), summing to 8.0 min.", "r²SCAN+rVV10 single point, 17 runs: from 7 s (32 atoms, 48 k-points) to 52 s (160 atoms, 9 k-points, cell with vacuum) on 16 vCPUs (AMD EPYC), summing to 7.6 min.", "r²SCAN+rVV10 single point with band energies, 6 runs: from 6 s (32 atoms, 18 k-points, bands at 1 k-point) to 1.9 min (160 atoms, 9 k-points, bands at 17 k-points, cell with vacuum) on 16 vCPUs (AMD EPYC), summing to 5.8 min.", "HSE06 single point with band energies (32 atoms, 18 k-points, bands at 2 k-points): 17 s on 16 vCPUs (AMD EPYC).", "HSE06 single point, 3 runs (4 k-points, cell with vacuum): from 44 s (64 atoms) to 84 s (96 atoms) on 16 vCPUs (AMD EPYC), summing to 2.9 min.", "Together these used 19 vCPU-hours.", "These runs were for 4 cuts of its faces together."]}}